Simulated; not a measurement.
{"formula": "Cr4Co8Al3Ge", "space_group": "R-3m", "property": "electric field gradients and quadrupole couplings", "method": {"name": "r²SCAN", "program": "dft", "known_error": "In our tests on 74 crystals, none a known magnet or with a U, 83 quadrupole couplings lay typically 10% from the measured ones, but small ones can be far off, and in four salts with nearly degenerate d orbitals Fe's Mössbauer splittings were mostly 1.6 to 3 times too large."}, "notes": ["The gradients are for atoms at rest. Vzz is the tensor's principal value of largest size. A coupling is the size of eQVzz/h, for the isotope's tabulated quadrupole moment Q (Stone, IAEA, INDC(NDS)-0833, 2021). A site's number counts its element's sites in the structure's order.", "The gradients are those of the magnetic state, whose order, uneven filling of the orbitals or slight distortion can give a site a gradient or an asymmetry that the structure's symmetry forbids. Where it makes a site's atoms differ, the largest is given. An NQR line leaves out the hyperfine field of that order, which would split it.", "The remaining notes are on the crystal's structure and ground state.", "r²SCAN puts the magnetic metals Cr, Fe and Co too low in energy beside many of their compounds, so one that has been made can seem unstable, most of all where that element is among its competing phases.", "r²SCAN can give a metal moments that are too large, or that the real one lacks, and can choose the wrong order."], "caution": "Some of these results are doubtful; see the notes after them.", "structure": {"cell": {"a": 4.009, "c": 39.293}, "sites": [["Cr", "6c", 0, 0, 0.1243], ["Cr", "6c", 0, 0, 0.375], ["Co", "6c", 0, 0, 0.0623], ["Co", "6c", 0, 0, 0.1872], ["Co", "6c", 0, 0, 0.3126], ["Co", "6c", 0, 0, 0.4378], ["Al", "3a", 0, 0, 0], ["Al", "6c", 0, 0, 0.2501], ["Ge", "3b", 0, 0, 0.5]], "relaxed_in": "r²SCAN", "starting_structure": "a calculated one, made by putting other elements into a structure from the Materials Project or the Crystallography Open Database and relaxing it with the learned potential PET-OMat"}, "values": {"sites": {"Cr1": {"Vzz_1e21_V_per_m2": -0.2, "asymmetry": 0.0, "isotope": "53Cr", "quadrupole_coupling_size_MHz": 0.731, "highest_NQR_line_MHz": 0.365}, "Cr2": {"Vzz_1e21_V_per_m2": 0.03}, "Co1": {"Vzz_1e21_V_per_m2": 0.08, "asymmetry": 0.0, "isotope": "59Co", "quadrupole_coupling_size_MHz": 0.775, "highest_NQR_line_MHz": 0.166}, "Co2": {"Vzz_1e21_V_per_m2": -0.89, "asymmetry": 0.0, "isotope": "59Co", "quadrupole_coupling_size_MHz": 8.99, "highest_NQR_line_MHz": 1.93}, "Co3": {"Vzz_1e21_V_per_m2": 0.03}, "Co4": {"Vzz_1e21_V_per_m2": 0.51, "asymmetry": 0.0, "isotope": "59Co", "quadrupole_coupling_size_MHz": 5.2, "highest_NQR_line_MHz": 1.11}, "Al1": {"Vzz_1e21_V_per_m2": 0.02}, "Al2": {"Vzz_1e21_V_per_m2": -0.02}, "Ge": {"Vzz_1e21_V_per_m2": -0.03}}}, "ground_state": {"method": "r²SCAN", "program": "dft", "energy_above_hull_meV_per_atom": 50, "magnetic_order": "ferromagnetic", "kind_of_order_is_decided_in_this_method": false}, "notes_on_the_results": {"notes": ["By Löwdin's projections, Al1's p orbital along the axis of Vzz holds 0.89 electrons, and the two across it 0.90 each on average; Al2's p orbital along the axis of Vzz holds 0.90 electrons, and the two across it 0.89 each on average. These counts move charge from anions to cations, so they compare only between sites with like neighbours, and to about 0.03 electron. In our tests an imbalance of under 0.2 electron followed the gradient poorly.", "At Cr1, Cr2, Co1, Co2, Co3, Co4 and Ge, a coarser mesh of k-points may change the gradient by up to a quarter, or by 0.04 × 10²¹ V/m² where it is small.", "At Cr2 the asymmetry comes out as 0.00, and 53Cr's coupling and highest NQR line as 0.097 and 0.049 MHz. Only Vzz is given as a value, and it shows only that the gradient is near zero, since in a metal so small a one may be mostly the k-mesh's noise.", "At Co3 the asymmetry comes out as 0.00, and 59Co's coupling and highest NQR line as 0.318 and 0.068 MHz. Only Vzz is given as a value, and it shows only that the gradient is near zero, since in a metal so small a one may be mostly the k-mesh's noise.", "At Al1 the asymmetry comes out as 0.00, with Vzz along c (towards a neighbouring Co), and 27Al's coupling and highest NQR line as 0.072 and 0.022 MHz. Only Vzz is given as a value, and it shows only that the gradient is near zero, since in a metal so small a one may be mostly the k-mesh's noise.", "At Al2 the asymmetry comes out as 0.00, with Vzz along c (towards a neighbouring Co), and 27Al's coupling and highest NQR line as 0.083 and 0.025 MHz. Only Vzz is given as a value, and it shows only that the gradient is near zero, since in a metal so small a one may be mostly the k-mesh's noise.", "At Ge the asymmetry comes out as 0.00, and 73Ge's coupling and highest NQR line as 0.158 and 0.026 MHz. Only Vzz is given as a value, and it shows only that the gradient is near zero, since in a metal so small a one may be mostly the k-mesh's noise.", "The remaining notes are on the crystal's structure and ground state.", "The magnetic order is undecided, since the lowest states are too close to rank with confidence."]}, "run_times": {"this_property": ["r²SCAN single point with electric field gradients, 2 runs (16 atoms, spin-polarised): 39 s (432 k-points) and 99 s (1,024 k-points) on 16 vCPUs (Intel Xeon).", "r²SCAN single point (16 atoms, 1,352 k-points, spin-polarised): 69 s on 16 vCPUs (AMD EPYC).", "Together these used 55 vCPU-minutes."]}}